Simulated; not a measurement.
{"formula": "Ca7InN4", "space_group": "Pbam", "property": "orbital make-up of the electronic states", "method": {"name": "r²SCAN, with Löwdin's projections of the states", "program": "our DFT code", "known_error": "In our tests on 61 crystals, our DFT code and VASP agreed within 0.05 eV on a centre and 1 point on a share nine times in ten, but another choice of orbitals often changes a share by 10 to 60% of itself, and typically moves a centre by 0.1 eV, or by 0.3 for an early metal's d and 0.7 for a metal's p."}, "notes": ["Our DFT code projects the states on free atoms' orbitals, made orthogonal by Löwdin's method, and our own script averages over energy, so counts and shares are approximate.", "A shell's centre is the mean energy of the middle 80% of its filled states, over all its element's atoms, and its marks are the means around their 10% and 90% points. Its count includes its share of the bonds, so a formally empty shell has one too.", "What a shell has below the lowest energy that is counted, as in the 2s bands of N, O and F, is left out, so its count can be short.", "Energies are from the Fermi level, and states are counted down to −12 eV, or −17 for In 5s. A shell may have gaps between its marks, so its centre is a mean and needn't be a level. Weight in a distant band can pull a mark far out, and the centre too.", "Densities of states are of both spins, and are converged to about 5%, except beside narrow peaks and in dips. Those at the Fermi level are averaged over about 0.1 eV, so beside a steep edge they take in its tail.", "The rest of the states lies in shells that aren't named, such as most elements' outer s, or in no orbital, as between the atoms. Most metals' empty p shells aren't projected on, so their neighbours' counts and shares take in part of that weight.", "The empty d shell of Ca is projected on for the shares, and not for the counts.", "The d shell of Ca is wide enough to take in part of the neighbours' states, so its weight at the Fermi level can be too high.", "These states are calculated without spin–orbit coupling, which would split In 5p."], "caution": "The crystal's structure or ground state is in some doubt; see the notes after the results.", "structure": {"cell": {"a": 11.601, "b": 12.006, "c": 3.603}, "sites": [["Ca", "2a", 0, 0, 0], ["Ca", "4g", 0.2354, 0.1717, 0], ["Ca", "4h", 0.0212, 0.7667, 0.5], ["Ca", "4h", 0.2325, 0.929, 0.5], ["In", "2c", 0, 0.5, 0], ["N", "4g", 0.1411, 0.8322, 0], ["N", "4h", 0.13, 0.1019, 0.5]], "relaxed_in": "r²SCAN", "starting_structure": "a calculated one from the Materials Project"}, "values": {"filled_shells": {"In 5s": {"electrons_per_atom": 1.6, "centre_eV": -5.1, "lower_mark_eV": -6.1, "upper_mark_eV": -3.2}, "In 5p": {"electrons_per_atom": 2.7, "centre_eV": -1.13, "lower_mark_eV": -3.1, "upper_mark_eV": -0.3}, "N 2p": {"electrons_per_atom": 4.9, "centre_eV": -1.34, "lower_mark_eV": -2.2, "upper_mark_eV": -0.8}}, "states_at_the_fermi_level_per_eV_per_atom": 0.11, "shares_at_the_fermi_level_percent": {"In 5p": 53, "Ca 3d": 24, "N 2p": 11, "In 5s": 4, "the rest": 7}, "states_at_the_fermi_level_per_eV_per_atom_of_its_element": {"Ca 3d": 0.046, "In 5s": 0.058, "In 5p": 0.71, "N 2p": 0.037}}, "ground_state": {"method": "r²SCAN", "program": "our DFT code", "energy_above_hull_meV_per_atom": 9, "magnetic_order": "antiferromagnetic"}, "notes_on_the_results": {"notes": ["Within 1.5 eV of the Fermi level the density of states, per eV and atom and averaged over about 0.1 eV, is highest (2.75) at −1.10 eV. It stays above half of that from −1.28 to −0.88 eV. Unaveraged, it is under 0.002, as in a gap or a very light band, from about +0.93 to +1.28 eV.", "The remaining notes are on the crystal's structure and ground state.", "The crystal's relaxation began in space group P2_12_12 with 24 atoms in the primitive cell, and ended within 0.03 Å of the higher symmetry of space group Pbam.", "Only some starts reach its moments, and DFT often gives such a metal moments that the real one lacks, so this one's may not be real.", "The ground state's bands, in r²SCAN, touch or overlap only slightly, and that functional can close a real gap."]}, "run_times": {"this_property": ["Our DFT code, r²SCAN single point with density of states, 2 runs (48 atoms, 45 k-points, 324-point k-mesh for the density of states, spin-polarised): 7.8 to 13 min each on 16 vCPUs.", "Of these, the runs added for the analysis of the shells (methods run: r²SCAN) used 3.5 vCPU-hours.", "Of these, the runs added for the analysis of the Fermi level (methods run: r²SCAN) used 2.1 vCPU-hours.", "A calculation may also rest on runs that weren't added for it."]}}